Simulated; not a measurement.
{"formula": "WFeRuZn", "space_group": "F-43m", "property": "Mössbauer parameters", "of": {"nucleus": "99Ru"}, "method": {"name": "r²SCAN", "program": "dft", "known_error": "In our tests its isomer shifts missed 11 measured ones by 0.06 mm/s on average, of a range of 1.9."}, "notes": ["The parameters are for atoms at rest. Velocities are for the γ ray of 89.4 keV. The coupling is eQVzz, for the excited level's tabulated quadrupole moment Q of +231 mb (Stone, IAEA, INDC(NDS)-0833, 2021).", "The hyperfine field rests on the calculated magnetic order, leaves out its orbital and dipolar parts, which can be as large, and isn't given as a value. In our tests on two oxides, with parallel spins, it was 0.9 and 2.9 times the measured one.", "The isomer shift is against Ru metal, from the density at the nucleus by a straight line that is fitted to the measured shifts of 11 sites. Four of those are complex ions, which we calculated in salts of our own choice. We haven't compared this nucleus's calculated couplings with measured ones.", "Spin–orbit coupling is left out, which can move the gradients at and beside W. In our tests it moved some heavy elements' by next to nothing, and Bi's in Bi₂Se₃ by over half.", "The gradients are those of the magnetic state, whose order, uneven filling of the orbitals or slight distortion can give a site a gradient or an asymmetry that the structure's symmetry forbids.", "The remaining notes are on the crystal's structure and ground state.", "r²SCAN puts the magnetic metals Cr, Fe and Co too low in energy beside many of their compounds, so one that has been made can seem unstable, most of all where that element is among its competing phases.", "r²SCAN can give a metal moments that are too large, or that the real one lacks, and can choose the wrong order."], "caution": "The crystal's structure or ground state is in some doubt; see the notes after the results.", "structure": {"cell": {"a": 6.007}, "sites": [["W", "4a", 0, 0, 0], ["Fe", "4c", 0.25, 0.25, 0.25], ["Ru", "4d", 0.75, 0.75, 0.75], ["Zn", "4b", 0.5, 0.5, 0.5]], "relaxed_in": "r²SCAN", "starting_structure": "a calculated one from the Open Quantum Materials Database"}, "values": {"sites": {"Ru": {"isomer_shift_mm_per_s": -0.08, "quadrupole_coupling_mm_per_s": 0.05, "Vzz_1e21_V_per_m2": 0.64, "asymmetry": 0, "Vzz_axis": "along ⟨100⟩", "contact_hyperfine_field_T": null}}}, "ground_state": {"method": "r²SCAN", "program": "dft", "energy_above_hull_meV_per_atom": 150, "magnetic_order": "antiferromagnetic"}, "notes_on_the_results": {"notes": ["At Ru the calculation gives a contact hyperfine field of size 14.3 T.", "By Löwdin's projections, Ru's d orbitals hold 7.52 electrons, and dxy + dx²−y² − (dxz + dyz)/2 − dz² is +0.03, with z along the axis of Vzz. These counts move charge from anions to cations, so they compare only between sites with like neighbours, and to about 0.03 electron. A positive imbalance makes Vzz more positive, but uneven p orbitals, which aren't counted, often outweigh it.", "The structure's symmetry would allow no gradient at Ru, but the magnetic order, or a distortion too slight to be shown, breaks that symmetry.", "The remaining notes are on the crystal's structure and ground state.", "In its magnetic order, a distortion strains the crystal by up to 0.6%, which is averaged out in the structure that is given."]}, "run_times": {"this_property": ["r²SCAN single point with electric field gradients, 2 runs (8 atoms, spin-polarised): 1.8 min (1,694 k-points) and 1.8 min (3,528 k-points) on 16 vCPUs.", "r²SCAN single point (8 atoms, 768 k-points, spin-polarised): 2.5 min on 4 vCPUs (AMD EPYC).", "Together these used 67 vCPU-minutes."]}}